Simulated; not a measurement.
{"formula": "CaTiN2", "space_group": "P4/nmm", "property": "elastic stiffness", "method": {"name": "r²SCAN, from the stresses under strains of about 1% with the atoms relaxed, at 0 K", "program": "dft", "known_error": "In our tests of r²SCAN on semiconductors and insulators without moments, the bulk modulus was typically 6% from the measured one (167 crystals), and the shear modulus 4%, mostly too high (57)."}, "notes": ["The constants are the independent ones, in Voigt's notation, with x along a and y in the plane of a and b.", "The remaining notes are on the crystal's structure and ground state.", "A measured crystal that otherwise matches it is reported with a distortion to a lower symmetry, which the calculated one lacks.", "The gap in r²SCAN is typically 20 to 30% too narrow, by our tests."], "caution": "Some of these results are doubtful; see the notes after them.", "structure": {"origin_choice": 2, "cell": {"a": 3.779, "c": 7.528}, "sites": [["Ca", "2c", 0.25, 0.25, 0.3501], ["Ti", "2c", 0.25, 0.25, 0.9076], ["N", "2a", 0.75, 0.25, 0], ["N", "2c", 0.25, 0.25, 0.6638]], "relaxed_in": "r²SCAN", "starting_structure": "a calculated one from the Alexandria database"}, "values": {"bulk_modulus_GPa": null, "shear_modulus_GPa": null, "young_modulus_GPa": null, "poisson_ratio": null, "elastically_stable": false, "elastic_constants_GPa": {"C11": 168, "C12": 191, "C13": 88.3, "C33": 218, "C44": 63.1, "C66": 125}, "density_g_per_cm3": 3.58}, "ground_state": {"method": "r²SCAN", "program": "dft", "energy_above_hull_meV_per_atom": 0, "magnetic_order": "none"}, "notes_on_the_results": {"notes": ["The crystal is mechanically unstable, and has no moduli: a strain in the proportions ε₁ = 1, ε₂ = −1 lowers its energy."]}, "run_times": {"this_property": ["r²SCAN relaxation in a fixed cell for the elastic constants, 2 runs (8 atoms, 192 k-points): 9 s (4 steps) and 9 s (5 steps) on 16 vCPUs (AMD EPYC).", "r²SCAN relaxation in a fixed cell for the elastic constants, 3 runs (8 atoms, 192 k-points): from 7 s (1 step) to 16 s (5 steps) on 4 vCPUs (AMD EPYC), summing to 39 s.", "Together these used 7.4 vCPU-minutes."]}}